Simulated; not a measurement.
{"formula": "Tl2VBr5", "space_group": "Cmcm", "property": "relaxed structure and formation energy", "method": {"name": "r²SCAN+U+rVV10 (U = 1 eV on V)", "program": "our DFT code", "known_error": "On oxides and halides with a U in our tests, it missed measured formation enthalpies by 0.03 eV per atom and volumes by 2% on average. Its competing phases and elements may have used any of our builds. Put on one zero, their energies agreed within 0.13 meV per atom in nine of ten, but about one magnetic run in fifty ended in another state."}, "notes": ["A learned potential took the relaxation's first steps, and DFT finished it. No distortion of lower symmetry was looked for, except any that an order of spins or orbitals brings, so the crystal may be unstable against one.", "The values with spin–orbit coupling rest on a further run, with no atom moved and the spins started along c. All the others leave it out. In our tests on six compounds, our DFT code and VASP differed by 0.01 eV per atom on average in the coupling's effect on the formation energy.", "The hull is built from a list of measured and predicted phases of these elements, in the same method. Most of those were relaxed by a learned potential and then loosely by DFT, which in a few left the potential's cell as it was.", "The energies of the metals with a U, and of O₂, F₂ and Cl₂, each have a shift that is fitted to measured formation enthalpies.", "A label such as Br1 counts that element's sites, in the structure's order.", "The formation energy is relative to hcp Tl, V's fitted energy and solid Br₂.", "Our list of phases has no other structure of this formula, so none was compared.", "Its gap is called direct or indirect in the zone of the magnetic cell, which is twice as large as the crystal's primitive cell and folds its bands.", "In our tests on five chlorides and bromides, the gap in r²SCAN with a U was up to 1.5 eV too narrow.", "r²SCAN+U+rVV10 can choose the wrong magnetic order, or give one to a crystal that really has none."], "caution": "Some of these results are doubtful; see the notes after them.", "structure": {"cell": {"a": 11.432, "b": 8.936, "c": 10.033}, "sites": [["Tl", "8g", 0.2294, 0.247, 0.25], ["V", "4a", 0, 0, 0], ["Br", "4c", 0, 0.9144, 0.25], ["Br", "8e", 0.2225, 0, 0], ["Br", "8f", 0, 0.2739, 0.055]], "relaxed_in": "r²SCAN+U+rVV10 (U = 1 eV on V)", "before_relaxation": {"source": "a calculated one, made by putting other elements into a structure from the Materials Project or the Crystallography Open Database and relaxing it with the learned potential PET-OMat", "space_group": "Cmcm", "cell": {"a": 11.659, "b": 9.774, "c": 9.964}, "sites": [["Tl", "8g", 0.2334, 0.2483, 0.25], ["V", "4a", 0, 0, 0], ["Br", "4c", 0, 0.9157, 0.25], ["Br", "8e", 0.22, 0, 0], ["Br", "8f", 0, 0.2499, 0.0603]]}}, "values": {"formation_energy_eV_per_atom": -0.983, "energy_above_hull_meV_per_atom": 27, "band_gap_eV": 1.3, "gap_is_direct": false, "least_direct_gap_eV": 1.33, "density_g_per_cm3": 5.57, "volume_Å3_per_atom": 32.03, "magnetic_order": "antiferromagnetic", "kind_of_order_is_decided_in_this_method": true, "net_moment_μB_per_formula_unit": 0.0, "formation_energy_with_spin_orbit_eV_per_atom": -0.936, "band_gap_with_spin_orbit_eV": 1.27, "dimensions_of_bonding": 3, "is_polar": false, "nearest_neighbours_Å": {"V–Br": 2.51, "Tl–Br": 3.28}, "neighbours": {"Tl": "7 Br at 3.28 to 3.44 Å [1 more Br at 3.96 Å]", "V": "6 Br (2 at 2.51, 2 at 2.54 and 2 at 2.62 Å) [VBr₆ octahedron, angles 86 to 94°]", "Br1": "2 V at 2.62 Å (146° apart) and 2 Tl at 3.44 Å", "Br2": "1 V at 2.54 Å and 4 Tl (2 at 3.34 and 2 at 3.42 Å)", "Br3": "1 V at 2.51 Å and 2 Tl at 3.28 Å"}, "lowest_mixture_of_other_formulas": [{"formula": "Tl3V2Br9", "space_group": "P6_3/mmc", "share_of_atoms": 0.875, "formation_energy_eV_per_atom": -1.018, "structure_is_by_analogy": true}, {"formula": "TlBr", "space_group": "Pm-3m", "share_of_atoms": 0.125, "formation_energy_eV_per_atom": -0.954, "structure_is_from": "the Materials Project"}], "energy_above_that_mixture_meV_per_atom": 27}, "notes_on_the_results": {"notes": ["Through its 7 Br, Tl shares edges with 5 Tl and 4 V, and corners with 5 Tl. Through its 6 Br, V shares edges with 8 Tl, and corners with 2 V (V–Br–V 146°).", "Occupations of the d shells' natural orbitals, out of 1 for each spin, with U = 1 eV on V: V, majority 0.99 × 2, 0.39, 0.24, 0.17 and minority 0.26, 0.20, 0.10, 0.06 × 2.", "The electrons with a U may settle in several states, and this is the lowest that a search found in this cell."]}, "run_times": {"relaxation_and_ground_state": ["Our DFT code, r²SCAN+U+rVV10 single point, 3 runs (16 atoms): from 20 s (45 k-points, light settings) to 41 s (16 k-points, spin-polarised) on 4 vCPUs (Intel Xeon), summing to 1.7 min.", "Our DFT code, r²SCAN+U+rVV10 single point, 22 runs (spin-polarised): from 7 s (16 atoms, 45 k-points, light settings) to 51 s (32 atoms, 24 k-points, light settings) on 16 vCPUs, summing to 9.5 min.", "Our DFT code, r²SCAN+U+rVV10 search for the lowest filling of the orbitals, 2 runs (spin-polarised, light settings): 85 s (32 atoms, 4 k-points) and 11 min (16 atoms, 8 k-points) on 4 vCPUs (Intel Xeon).", "Our DFT code, r²SCAN+U+rVV10 relaxation, 4 runs (spin-polarised): from 27 s (16 atoms, 16 k-points, 8 steps) to 54 s (32 atoms, 48 k-points, 2 steps) on 16 vCPUs (Intel Xeon), summing to 2.3 min.", "Our DFT code, r²SCAN+U+rVV10 single point with band energies, 4 runs (32 atoms, spin-polarised): from 53 s (8 k-points, bands at 15 k-points) to 1.8 min (48 k-points, bands at 46 k-points) on 16 vCPUs (Intel Xeon), summing to 4.7 min.", "Our DFT code, r²SCAN+U+rVV10+SOC single point with band energies (32 atoms, 8 k-points, bands at 15 k-points): 1.8 min on 16 vCPUs (Intel Xeon).", "Together these used 5.8 vCPU-hours."]}}